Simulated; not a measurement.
{"material": "amorphous Ta₉₀Pb₁₀ oxide", "nominal_atomic_percent": {"O": 70.15, "Pb": 2.99, "Ta": 26.87}, "how_its_cells_were_made": "The learned potential PET-MAD-S 1.6 cooled 6 melts of about 98 atoms (starting temperature 4200 to 4500 K) at 93 to 99 K/ps, with its pressure corrected to DFT's, to 45% of their starting temperature, and then to 300 K in a few ps. VASP, in r²SCAN+rVV10 without spin, then relaxed each glass's atoms and volume at 0 K. Springs kept the hot anions from pairing. So fast a quench leaves more disorder than a real glass has, and the composition may really crystallise or unmix.", "cell": "Number 4 of 6. One cell's values scatter about the glass's.", "atoms_in_the_cell": {"O": 68, "Pb": 3, "Ta": 26}, "structure": {"method": "A learned potential's quench, last relaxed in r²SCAN+rVV10 by our DFT code.", "cubic_cell_side_angstrom": 11.404, "positions_angstrom": {"O": [[7.31, 8.32, 1.64], [4.44, 5.15, 9.85], [8.79, 1.19, 0.09], [6.14, 9.9, 3.97], [3.84, 11.02, 2.46], [2.73, 8.46, 9.63], [11.26, 9.29, 5.25], [3.54, 0.83, 7.49], [11.29, 8.11, 0.98], [4.81, 0.23, 4.96], [9.12, 5.98, 2.43], [10.21, 4.01, 10.85], [1.73, 3.9, 0.13], [11.21, 6.6, 6.56], [8.9, 1.97, 7.79], [9.08, 11.23, 2.59], [6.68, 0.58, 9.32], [0.09, 10.37, 2.69], [4.26, 2.78, 5.44], [3.76, 2.77, 11.36], [10.38, 0.45, 9.64], [6.95, 1.81, 5.14], [5.91, 7.19, 10.78], [9.77, 4.66, 7.92], [3.3, 6.42, 4.56], [3.33, 5.75, 1.78], [7.07, 5.32, 8.67], [8.03, 3.58, 1.47], [9.66, 8.4, 3.35], [2.23, 6.11, 10.84], [10.57, 8.94, 8.04], [4.36, 7.16, 7.81], [10.6, 0.52, 4.92], [5.04, 5.11, 6.41], [4.53, 2.32, 2.44], [0.59, 9.64, 10.38], [6.7, 9.67, 10.65], [6.25, 2.9, 7.53], [4.05, 9.18, 5.96], [6.97, 1.55, 2.41], [11.08, 5.54, 1.09], [5.39, 4.47, 0.95], [7.83, 2.99, 9.78], [10.11, 2.44, 2.95], [2.47, 8.16, 1.06], [6.52, 10.74, 6.9], [9.26, 9.03, 10.86], [8.44, 10.39, 5.03], [6.17, 4.27, 3.83], [8.39, 6.28, 11.16], [2.0, 0.43, 1.0], [2.02, 4.81, 6.56], [4.75, 0.31, 11.27], [0.04, 6.79, 10.05], [2.49, 11.17, 4.68], [1.28, 1.52, 3.23], [1.68, 9.83, 7.44], [2.16, 7.5, 6.93], [8.53, 10.51, 8.76], [7.77, 4.31, 6.13], [10.96, 3.74, 5.52], [1.45, 2.0, 5.77], [4.6, 8.16, 3.11], [0.98, 6.85, 3.29], [0.77, 4.35, 8.77], [2.38, 9.15, 3.47], [4.69, 9.96, 8.77], [6.79, 8.11, 8.51]], "Pb": [[6.98, 7.74, 3.73], [4.83, 1.94, 9.12], [4.47, 9.43, 0.05]], "Ta": [[10.0, 10.19, 3.97], [9.19, 4.96, 0.78], [8.77, 1.53, 1.9], [6.76, 11.35, 5.19], [5.69, 6.43, 9.07], [8.49, 1.2, 9.5], [3.53, 4.73, 0.12], [0.49, 4.93, 10.55], [6.07, 3.54, 5.73], [3.2, 1.28, 5.79], [1.78, 11.1, 2.8], [3.33, 8.99, 7.83], [1.33, 7.93, 10.91], [6.67, 9.99, 8.69], [0.42, 8.47, 6.76], [10.78, 7.09, 2.38], [6.11, 3.35, 2.25], [10.32, 10.0, 9.63], [3.74, 1.22, 1.05], [4.14, 9.88, 4.19], [7.64, 8.1, 11.3], [2.87, 7.28, 2.8], [8.11, 3.75, 7.97], [0.04, 4.8, 7.01], [11.37, 2.1, 4.48], [3.38, 6.01, 6.33]]}}, "density": {"method": "The volume that VASP's r²SCAN+rVV10 gave after the learned potential's quench.", "known_error": "It was 4% from the measured density (root mean square) in 45 oxide glasses and dense films.", "g_per_cm3": 7.18}, "thermal_conductivity": {"method": "Calculated by the harmonic theory of Allen and Feldman, in r²SCAN+rVV10 without spin, by our plane-wave PAW DFT code. That relaxed the cell's atoms again at its volume, to 0.003 eV/Å, and found its force constants by perturbation theory, at 500 eV and Γ. They were interpolated to 4×4×4 wavevectors, with the long-ranged forces of the Born charges. A mode's diffusivity sums its couplings to the others by the heat flux, and we gave that sum's delta function a Gaussian's standard deviation of 1.1 meV, which is four spacings of the lower half of the modes. The modes have Bose–Einstein statistics, and the structure is frozen at every temperature. Anharmonicity, the long free paths of sound waves, any electrons' heat and a film's interfaces are left out.", "known_error": "It usually reads low, and it failed its check on films. For about 55 bulk oxide glasses at room temperature, it gave a median 0.8 of the measured value, and 0.65 to 1.1 for eight in ten. About a quarter of those were measured as diffusivities, which we multiplied by our own heat capacities. For 19 oxide and nitride films the median was 0.8 too, but that range was 0.5 to 1.6, and it predicted the changes between one laboratory's films no better than assuming none. In–Zn and In–Ga–Zn oxides read 0.45 to 0.75, and no oxide of Hf or Zr could be checked. Other temperatures are nearly unchecked, and the cold values can be much lower still, as Si₃N₄'s was at 100 K.", "at_300_k_w_per_m_k": 0.549, "along_x_y_and_z_at_300_k_w_per_m_k": [0.591, 0.519, 0.538], "by_temperature_w_per_m_k": {"100 K": 0.293, "150 K": 0.39, "200 K": 0.46, "250 K": 0.511, "300 K": 0.549, "400 K": 0.6, "500 K": 0.63, "600 K": 0.649}}, "dielectric_response": {"method": "Perturbation theory in r²SCAN+rVV10 by our DFT code, on a shifted 2×2×2 mesh, with the ions' part from the harmonic modes at Γ. One soft mode can dominate that part in a cell.", "known_error": "These weren't themselves checked against measurements. In 356 oxide cells both constants were a median 2% above those of a method in VASP, whose static constant erred by about 25% against measured oxides. That one was 1.6 to 1.8 times too high for five of nine films with much La or Zr, and only 0.4 to 0.6 of the four highest measured constants, those of Nb₂O₅, SrTa₂O₆, LaLuO₃ and a bismuth borate.", "electronic_dielectric_constant": 4.03, "static_dielectric_constant": 19.4, "mean_born_charges_e": {"O": -2.43, "Pb": 3.2, "Ta": 5.99}}, "run_times": ["r²SCAN+rVV10 relaxation, perturbation theory with a field and Allen–Feldman sums in our DFT code (97 atoms): 641 s on 16 vCPUs (AMD EPYC)."]}